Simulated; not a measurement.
{"formula": "Tl3NpSn2Te6", "space_group": "C2/m", "property": "band gap", "method": {"name": "HSE06, without phonons or spin–orbit coupling", "program": "dft", "known_error": "In our tests HSE06 left no gap in two magnets that are measured to have one of about 1 eV or more."}, "notes": ["The calculation keeps the crystal's symmetry, so it could miss a gap that needs orbitals or charges to order, or atoms to pair.", "The remaining notes are on the crystal's structure and ground state.", "A partly filled 5f shell has several states in r²SCAN, and a calculation can end in one that is up to 0.1 eV per atom above the lowest, with another gap and another ranking of the magnetic orders. In our tests, r²SCAN's volumes for metals with moments on uranium, plutonium or americium ran from 6% too small to 15% too large.", "The ground state's moments on neptunium are the spins alone, without the orbital moments that spin–orbit coupling brings. The real moments on neptunium, and their order, may be quite different, and in many such metals they vanish.", "r²SCAN+rVV10 can give a metal moments that are too large, or that the real one lacks, and can choose the wrong order."], "caution": "The crystal's structure or ground state is in some doubt; see the notes after the results.", "structure": {"cell": {"a": 7.766, "b": 13.428, "c": 8.241, "beta": 107.93}, "sites": [["Tl", "2a", 0, 0, 0], ["Tl", "4g", 0, 0.3306, 0], ["Np", "2d", 0, 0.5, 0.5], ["Sn", "4h", 0, 0.1661, 0.5], ["Te", "4i", 0.2469, 0, 0.7199], ["Te", "8j", 0.235, 0.3368, 0.7167]], "relaxed_in": "r²SCAN+rVV10", "starting_structure": "a calculated one from the Alexandria database"}, "values": {"band_gap_eV": 0.0}, "ground_state": {"method": "r²SCAN+rVV10", "program": "dft", "energy_above_hull_meV_per_atom": 34, "band_gap_eV": 0.0, "band_gap_with_spin_orbit_eV": 0.0, "magnetic_order": "antiferromagnetic", "kind_of_order_is_decided_in_this_method": false}, "notes_on_the_results": {"notes": ["The remaining notes are on the crystal's structure and ground state.", "The magnetic order is undecided, since the orders that were compared may have ended in different structures or states.", "The ground state's Fermi level lies about 0.3 eV below a gap of about 0.3 eV, with 2 holes between them for every 24 atoms. DFT can miss strong correlation in the 5f bands of neptunium, so the real states at the Fermi level may be quite different."]}, "run_times": {"this_property": ["HSE06 single point with band energies, 2 runs (24 atoms, 12 k-points, bands at 13 k-points, spin-polarised): 29 to 59 min each on 32 vCPUs (Intel Xeon).", "PBEsol+U single point, 3 runs (24 atoms, 4 k-points, spin-polarised): 44 s to 21 min each on 4 vCPUs (Intel Xeon), summing to 25 min.", "PBEsol+U search for the lowest filling of the orbitals (24 atoms, 4 k-points, spin-polarised, light settings): 11 min on 4 vCPUs (Intel Xeon).", "HSE06 single point with band energies, with its SCF unconverged, 4 runs (24 atoms, 12 k-points, bands at 13 k-points, spin-polarised): 7.8 to 15 min each on 32 vCPUs (Intel Xeon), summing to 44 min.", "Together these used 73 vCPU-hours."]}}